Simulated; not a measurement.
{"formula": "C16H8Cl3Cu2N4S4Se4", "space_group": "P-1", "property": "magnetic ground state among collinear orders", "method": {"name": "r²SCAN+rVV10", "program": "dft", "known_error": "On metals with no moment on V to Ni or in an f shell in our tests, it told rightly whether a magnet has a net moment or is an antiferromagnet in 4 of 7, gave moments to 7 of 18 that have no magnetic order, and made weak magnets' moments several times too large. Its competing phases and elements may have used one too. Put on one zero, their energies agreed within 0.13 meV per atom in nine of ten, but about one magnetic run in fifty ended in another state."}, "values": {"magnetic_order": "none", "kind_of_order_is_decided_in_this_method": true, "net_moment_μB_per_formula_unit": 0.0}, "structure": {"cell": {"a": 6.883, "b": 7.502, "c": 11.584, "alpha": 84.03, "beta": 89.89, "gamma": 79.03}, "sites": [["Cu", "2i", 0.302, 0.0526, 0.0613], ["C", "2i", 0.153, 0.5533, 0.2012], ["C", "2i", 0.1916, 0.3367, 0.3554], ["C", "2i", 0.1969, 0.4198, 0.1265], ["C", "2i", 0.2321, 0.1989, 0.2809], ["C", "2i", 0.2469, 0.0142, 0.4962], ["C", "2i", 0.2663, 0.8863, 0.5901], ["C", "2i", 0.2911, 0.7206, 0.7962], ["C", "2i", 0.3261, 0.5873, 0.7254], ["N", "2i", 0.1533, 0.5116, 0.3167], ["N", "2i", 0.2383, 0.241, 0.1664], ["H", "2i", 0.1185, 0.6967, 0.168], ["H", "2i", 0.2041, 0.452, 0.0335], ["H", "2i", 0.2958, 0.7012, 0.8902], ["H", "2i", 0.3615, 0.4428, 0.7551], ["Se", "2i", 0.1901, 0.2644, 0.5171], ["Se", "2i", 0.2768, 0.951, 0.3422], ["S", "2i", 0.2421, 0.9431, 0.7326], ["S", "2i", 0.3182, 0.6523, 0.5781], ["Cl", "1a", 0, 0, 0], ["Cl", "2i", 0.4825, 0.2161, 0.9192]], "relaxed_in": "r²SCAN+rVV10", "starting_structure": "a measured one from the Crystallography Open Database"}, "ground_state": {"method": "r²SCAN+rVV10", "program": "dft", "energy_above_hull_meV_per_atom": 368}, "notes_on_the_results": {"notes": ["No lower state came from starting with parallel spins. The relaxation ended with a net 0.07 μB in its cell of 41 atoms, which counts as only a trace, so the final run had no spin.", "The ground state's Fermi level lies about 0.2 eV below a gap of about 0.8 eV, with 1 hole between them for every 41 atoms."]}}